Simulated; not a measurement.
{"formula": "K3ScSi2O7", "space_group": "P6_3/mmc", "property": "band gap under pressure", "method": {"name": "r²SCAN, from cells of slightly less and more volume with the shape and atoms relaxed, at 0 K", "program": "dft", "known_error": "In our tests of r²SCAN on nine mostly stiff crystals without moments, the gap's dE/d ln V was on average 1.0 eV from the measured one and its dE/dP 7 meV per GPa, though a soft crystal's error per GPa can be many times that."}, "notes": ["The remaining notes are on the crystal's structure and ground state.", "The gap in r²SCAN is typically 20 to 30% too narrow, by our tests."], "caution": "Some of these results are doubtful; see the notes after them.", "values": {"gap_slope_with_pressure_meV_per_GPa": 16.4, "gap_slope_with_log_volume_eV": -1.79, "least_direct_gap_slope_with_log_volume_eV": -1.79, "hydrostatic_bulk_modulus_GPa": 109}, "structure": {"cell": {"a": 5.617, "c": 13.713}, "sites": [["K", "2b", 0, 0, 0.25], ["K", "4f", "1/3", "2/3", 0.5914], ["Sc", "2a", 0, 0, 0], ["Si", "4f", "1/3", "2/3", 0.1292], ["O", "2c", "1/3", "2/3", 0.25], ["O", "12k", 0.175, 0.35, 0.0922]], "relaxed_in": "r²SCAN", "starting_structure": "a measured one from the Crystallography Open Database"}, "ground_state": {"method": "r²SCAN", "program": "dft", "energy_above_hull_meV_per_atom": 0, "band_gap_eV": 4.2, "magnetic_order": "none"}, "notes_on_the_results": {"notes": ["With 2% less and more volume (steps of 0.02 in ln V), and the shape and atoms relaxed, the pressure changes by +2.28 and −2.09 GPa, which is a bulk modulus of 109 GPa. Each 1% of volume changes a by 0.35% and c by 0.31%.", "The r²SCAN gap changes by +36 meV when squeezed and by −36 meV when stretched, so dE/d ln V is −1.79 eV and dE/dP is 16.4 meV per GPa.", "The gap stays direct, so the least direct gap has nearly the same slope.", "Its elastic constants give a hydrostatic bulk modulus of 102 GPa instead, so the modulus and any slopes are rough."]}, "run_times": {"this_property": ["r²SCAN relaxation in a fixed cell, 5 runs (26 atoms, 147 k-points): from 10 s (2 steps) to 18 s (5 steps) on 16 vCPUs (AMD EPYC), summing to 69 s.", "r²SCAN single point with band energies, 3 runs (26 atoms, 32 k-points, bands at 34 k-points): 8 to 10 s each on 16 vCPUs (AMD EPYC), summing to 26 s.", "Together these used 25 vCPU-minutes."]}}